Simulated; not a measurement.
{"material": "amorphous SiO₂/largely crystalline HfO₂ with an oxide layer of 75% Gd and 25% Sr", "family": "dipole layers between amorphous silica and largely crystalline hafnia", "design": {"dopant": "Sr", "codopant": "Gd", "share": 75}, "added_cations_1e14_per_cm2": {"Gd": 5.44, "Sr": 1.81}, "method": "Learned potentials made this structure. NEP89 quenched the two films, and PET-MAD relaxed them, and then, with every mass set to 25 u, melted the middle of the stack at 5000 K, held it at 3200 K for 4.5 ps, cooled it to 1400 K in 9 ps and then to 100 K, and relaxed it. r²SCAN in VASP at 420 eV (PAW, Γ point, dipole correction) then relaxed it for up to 12 steps, towards 0.12 eV/Å. Atoms tagged 0 stayed where the potentials put them, and those tagged 2 moved as one body. A threshold shift is the vacuum step of a blank, which is the same stack with a layer of HfO₂, less this stack's. The learned potential is poor for open 4f shells, so it melted Y in place of Gd, and only the DFT relaxation tells the two apart. There Gd is trivalent, with its 4f electrons held in the core, so their levels are left out of the gap. Our DFT code has no PAW file of Eu, Gd or Yb with 4f in the core, so VASP calculated these cells. The undoped ones are our DFT code's.", "check_against_measurements": "This method missed its check: for six elements, differences between mean shifts were 0.32 V off, where 0.25 was allowed and predicting no change gives 0.44. That supports a large change's direction, and not its size. The other quantities are unchecked. Measured with Gd alone, in other stacks: about −0.35 V from a cap of unknown dose, though +0.11 V without the gate's silicon overlayer (Caraveo-Frescas et al., Applied Physics Letters, 2012). Measured with Sr alone, in other stacks: the most negative of five caps of unknown dose (Kirsch et al., Applied Physics Letters, 2008), whose shifts were 0.25 to 0.6 V in size (Sivasubramani et al., VLSI Symposium 2007).", "limits": "There is no silicon channel, gate metal or fixed charge, and the layer was put at the interface by hand. The potentials have no explicit long-range electrostatics. PET-MAD's energies favour large dipoles more than r²SCAN's do, so it probably exaggerates differences between layers. The slab's free faces can set its gap. The melt's height is fixed by an assumed volume for each oxide, which the added thickness mostly repeats.", "note": "This is one small glass. Its step scatters from glass to glass by 0.6 to 1.2 V, depending on the layer, so only the mean of many is a prediction. A state's shares are of its weight inside VASP's PAW spheres, and another division would give other shares.", "zero_of_the_shifts": "The blank only adds HfO₂ to HfO₂, which should shift nothing, yet its vacuum step lies 0.26 ± 0.05 V from that of the stack with no layer, for an unknown cause. So the zero of these shifts is unsure by about that much, and those from the blank were mostly more negative than the measured ones.", "threshold_shift_of_all_cells_V": {"mean": -0.618, "standard_error": 0.074, "cells": 128, "mean_from_the_stack_with_no_layer": -0.353}, "r2SCAN": {"vacuum_step_hafnia_less_silica_eV": -0.384, "slab_gap_eV": 4.105, "highest_filled_state_shares": {"O": 0.93, "Si": 0.0, "Hf": 0.04, "Sr": 0.0, "Gd": 0.03}, "lowest_empty_state_shares": {"O": 0.3, "Si": 0.13, "Hf": 0.31, "Sr": 0.03, "Gd": 0.23}, "threshold_shift_V": -1.187, "largest_force_left_eV_per_angstrom": 0.119, "dopants": {"Gd": {"effective_coordination_number": 5.06, "oxygen_bond_angstrom": 2.297, "share_of_its_oxygens_on_Si": 0.52, "share_of_its_oxygens_on_Hf": 0.43}, "Sr": {"effective_coordination_number": 4.51, "oxygen_bond_angstrom": 2.489, "share_of_its_oxygens_on_Si": 1.0, "share_of_its_oxygens_on_Hf": 0.12}}, "Si_O_Si_bridges": 41, "oxygens_on_one_Si": 14, "O_O_bonds": 0}, "structure_from_the_learned_potentials": {"cell_angstrom": [10.5, 10.5, 29.0], "elements": "O Si Si O O Si Si O O Si O O O O O O Si Si O O O O O Si O O O O O Si O O Si Si Si O O O O O Si O Si O O Si O Si O O O O O O Si Si Si O Si O Si O O O O O Si Si Si O O O O O O O Hf O O Hf Hf O Hf O Hf O O Hf O O O Hf O O Hf O Hf O O Hf O O O O Hf O O O Hf Hf O O O Hf O Hf O Hf O O O Hf O Hf O Hf O O O Hf O O Hf O O Hf O Hf O O O Hf O O Sr O Gd O Gd O Gd O Gd O O Sr Gd O O O Gd O O", "tags": "0111011010010010000011001111000001011000110100110100011000110100110110001221211212112121121222211112112222122112222121112112211212111221221121221111111111111111111", "positions_angstrom": [[3.617, 1.126, 7.212], [0.595, 0.543, 16.426], [8.982, 1.554, 11.913], [8.944, 1.318, 10.288], [2.63, 7.328, 5.386], [6.867, 4.812, 10.651], [1.794, 10.46, 9.885], [6.095, 4.151, 5.623], [9.041, 8.633, 14.156], [1.507, 3.139, 6.008], [9.418, 0.23, 5.839], [2.093, 8.805, 9.654], [2.141, 4.634, 5.769], [0.182, 6.115, 5.831], [6.222, 3.38, 10.05], [10.441, 2.784, 5.676], [6.279, 2.517, 5.813], [1.749, 6.162, 6.162], [7.219, 9.412, 6.691], [8.988, 1.961, 7.762], [1.258, 0.037, 11.361], [10.184, 2.491, 12.331], [2.459, 2.173, 5.112], [8.832, 9.543, 6.792], [6.696, 4.686, 12.251], [4.646, 8.166, 11.106], [9.626, 7.593, 10.764], [2.572, 8.664, 13.003], [9.32, 8.074, 6.396], [2.61, 7.685, 8.481], [4.846, 8.746, 6.152], [6.202, 2.205, 7.412], [6.778, 5.261, 6.613], [8.904, 10.25, 14.215], [9.443, 6.507, 6.767], [0.684, 0.808, 8.972], [7.59, 2.225, 12.418], [1.699, 2.822, 7.603], [9.465, 6.393, 8.399], [7.808, 2.2, 5.361], [1.403, 5.696, 11.986], [6.021, 6.129, 10.252], [3.26, 8.761, 5.929], [0.51, 5.369, 10.555], [5.09, 1.649, 5.096], [9.194, 1.832, 6.138], [2.915, 1.324, 9.609], [3.594, 7.615, 12.282], [9.324, 9.931, 8.291], [8.435, 5.078, 10.343], [3.969, 6.852, 8.795], [2.619, 8.9, 7.407], [6.53, 4.688, 8.113], [10.151, 0.446, 15.052], [7.284, 3.572, 13.285], [3.077, 2.262, 8.239], [6.088, 8.315, 7.058], [6.265, 6.781, 6.568], [9.622, 6.182, 10.031], [1.82, 9.906, 16.403], [3.602, 1.123, 5.581], [5.027, 9.406, 15.296], [8.343, 5.433, 6.268], [1.749, 6.509, 7.769], [9.218, 0.084, 12.603], [2.715, 6.524, 11.433], [5.746, 3.326, 8.49], [9.568, 0.896, 8.872], [5.185, 7.397, 9.769], [5.972, 8.356, 8.691], [3.092, 10.142, 5.079], [4.138, 3.494, 8.339], [6.62, 6.085, 20.349], [0.26, 7.877, 21.898], [0.309, 9.628, 23.852], [9.197, 7.722, 18.292], [1.675, 9.627, 22.378], [10.084, 0.391, 17.722], [7.634, 2.433, 16.615], [6.924, 2.62, 22.396], [0.106, 7.874, 19.788], [5.512, 0.875, 21.908], [7.864, 2.748, 18.542], [4.19, 2.76, 19.37], [9.515, 4.371, 23.488], [1.441, 7.917, 18.236], [8.368, 9.624, 23.918], [0.308, 4.354, 19.712], [1.908, 4.279, 12.578], [8.035, 4.37, 22.109], [4.326, 0.658, 17.81], [6.924, 6.121, 22.396], [3.11, 9.625, 23.912], [8.369, 6.124, 23.918], [1.674, 2.626, 22.375], [6.631, 9.558, 20.211], [5.24, 7.897, 19.749], [4.372, 6.969, 13.573], [4.144, 9.703, 19.999], [6.927, 9.622, 22.392], [6.633, 4.47, 18.311], [1.927, 1.006, 18.629], [5.554, 2.62, 23.868], [5.508, 4.37, 21.91], [1.674, 6.127, 22.378], [2.79, 7.877, 22.094], [1.781, 4.386, 18.174], [8.038, 7.872, 22.104], [9.514, 7.873, 23.488], [5.31, 4.355, 19.856], [6.363, 6.175, 15.623], [5.509, 7.866, 21.909], [8.368, 2.62, 23.921], [9.516, 0.873, 23.487], [5.554, 6.118, 23.869], [2.737, 9.66, 18.473], [0.258, 4.375, 21.896], [5.293, 0.873, 19.68], [6.634, 2.66, 20.259], [9.475, 9.696, 19.954], [0.311, 2.626, 23.853], [2.846, 2.647, 17.683], [7.47, 9.496, 16.663], [4.257, 4.374, 23.49], [5.553, 9.622, 23.859], [2.678, 6.348, 18.117], [1.459, 6.126, 20.142], [2.792, 0.874, 22.092], [9.533, 2.555, 19.579], [4.257, 7.873, 23.49], [4.174, 5.967, 19.478], [9.46, 6.008, 20.173], [0.26, 0.879, 19.734], [2.788, 4.379, 22.094], [0.31, 6.124, 23.854], [7.979, 9.418, 18.561], [0.263, 0.88, 21.896], [4.258, 0.873, 23.488], [6.962, 0.854, 18.483], [1.364, 2.724, 20.339], [8.041, 0.872, 22.101], [8.027, 6.128, 18.842], [3.111, 2.625, 23.905], [3.111, 6.127, 23.909], [0.438, 3.425, 14.343], [6.718, 7.727, 18.447], [7.647, 4.47, 15.962], [3.045, 6.377, 16.139], [6.158, 0.72, 16.205], [7.397, 0.199, 14.453], [3.17, 8.448, 15.161], [3.967, 3.518, 16.377], [4.548, 5.142, 14.942], [9.102, 4.585, 17.924], [0.581, 6.58, 13.016], [1.212, 2.911, 10.732], [6.836, 8.265, 15.018], [1.326, 2.024, 16.299], [6.139, 3.51, 14.451], [8.609, 4.11, 14.09], [0.185, 8.637, 12.329], [3.976, 8.051, 18.081], [1.473, 9.551, 20.202]]}, "structure_after_r2SCAN": {"cell_angstrom": [10.5, 10.5, 29.0], "elements": "O Si Si O O Si Si O O Si O O O O O O Si Si O O O O O Si O O O O O Si O O Si Si Si O O O O O Si O Si O O Si O Si O O O O O O Si Si Si O Si O Si O O O O O Si Si Si O O O O O O O Hf O O Hf Hf O Hf O Hf O O Hf O O O Hf O O Hf O Hf O O Hf O O O O Hf O O O Hf Hf O O O Hf O Hf O Hf O O O Hf O Hf O Hf O O O Hf O O Hf O O Hf O Hf O O O Hf O O Sr O Gd O Gd O Gd O Gd O O Sr Gd O O O Gd O O", "tags": "0111011010010010000011001111000001011000110100110100011000110100110110001221211212112121121222211112112222122112222121112112211212111221221121221111111111111111111", "positions_angstrom": [[3.617, 1.126, 7.212], [-0.094, 0.256, 16.248], [8.898, 1.489, 11.926], [9.07, 1.394, 10.285], [2.63, 7.328, 5.386], [6.836, 4.81, 10.624], [1.782, 10.451, 9.85], [6.095, 4.151, 5.623], [8.438, 8.356, 13.824], [1.507, 3.139, 6.008], [9.418, 0.23, 5.839], [2.099, 8.805, 9.653], [2.141, 4.634, 5.769], [0.182, 6.115, 5.831], [6.188, 3.377, 10.046], [10.441, 2.784, 5.676], [6.279, 2.517, 5.813], [1.749, 6.162, 6.162], [7.219, 9.412, 6.691], [8.988, 1.961, 7.762], [1.175, 0.073, 11.306], [10.1, 2.32, 12.557], [2.459, 2.173, 5.112], [8.832, 9.543, 6.792], [6.634, 4.682, 12.21], [4.564, 8.142, 11.095], [9.621, 7.506, 10.728], [2.366, 8.605, 12.882], [9.32, 8.074, 6.396], [2.61, 7.685, 8.481], [4.846, 8.746, 6.152], [6.202, 2.205, 7.412], [6.778, 5.261, 6.613], [8.298, 9.96, 13.954], [9.443, 6.507, 6.767], [0.718, 0.765, 8.877], [7.468, 2.169, 12.283], [1.699, 2.822, 7.603], [9.465, 6.393, 8.399], [7.808, 2.2, 5.361], [1.339, 5.657, 12.016], [6.036, 6.156, 10.238], [3.26, 8.761, 5.929], [0.437, 5.227, 10.634], [5.09, 1.649, 5.096], [9.194, 1.832, 6.138], [2.914, 1.305, 9.608], [3.449, 7.593, 12.213], [9.324, 9.931, 8.291], [8.403, 5.015, 10.298], [3.969, 6.852, 8.795], [2.619, 8.9, 7.407], [6.53, 4.688, 8.113], [9.497, 0.05, 14.902], [7.057, 3.452, 13.19], [3.077, 2.262, 8.239], [6.088, 8.315, 7.058], [6.265, 6.781, 6.568], [9.609, 6.084, 10.015], [1.141, 9.623, 16.244], [3.602, 1.123, 5.581], [4.43, 9.172, 15.16], [8.343, 5.433, 6.268], [1.749, 6.509, 7.769], [8.879, -0.065, 12.439], [2.604, 6.472, 11.356], [5.746, 3.326, 8.49], [9.603, 0.905, 8.856], [5.174, 7.405, 9.768], [5.972, 8.356, 8.691], [3.092, 10.142, 5.079], [4.138, 3.494, 8.339], [5.857, 5.823, 20.124], [-0.516, 7.594, 21.656], [-0.467, 9.345, 23.611], [8.47, 7.422, 18.067], [0.899, 9.343, 22.136], [9.394, 0.115, 17.541], [7.031, 2.191, 16.46], [6.148, 2.337, 22.155], [-0.637, 7.591, 19.558], [4.736, 0.592, 21.666], [7.151, 2.429, 18.392], [3.483, 2.525, 19.116], [8.739, 4.088, 23.247], [0.72, 7.604, 18.024], [7.591, 9.341, 23.676], [-0.423, 4.068, 19.48], [1.92, 4.312, 12.742], [7.259, 4.086, 21.868], [3.59, 0.427, 17.608], [6.147, 5.838, 22.154], [2.334, 9.342, 23.671], [7.593, 5.841, 23.676], [0.898, 2.342, 22.134], [5.874, 9.29, 19.97], [4.506, 7.628, 19.504], [4.18, 6.893, 13.499], [3.409, 9.412, 19.762], [6.151, 9.339, 22.15], [5.991, 4.176, 18.147], [1.217, 0.72, 18.439], [4.777, 2.337, 23.627], [4.732, 4.086, 21.668], [0.897, 5.844, 22.136], [2.014, 7.594, 21.852], [1.093, 4.077, 17.925], [7.262, 7.589, 21.863], [8.738, 7.59, 23.246], [4.601, 4.088, 19.631], [5.753, 5.88, 15.536], [4.733, 7.582, 21.668], [7.592, 2.336, 23.68], [8.74, 0.59, 23.245], [4.778, 5.835, 23.627], [1.982, 9.364, 18.293], [-0.518, 4.092, 21.655], [4.569, 0.579, 19.444], [5.867, 2.359, 20.041], [8.734, 9.399, 19.712], [-0.465, 2.343, 23.612], [2.2, 2.292, 17.457], [6.856, 9.224, 16.404], [3.481, 4.091, 23.249], [4.777, 9.339, 23.617], [1.949, 6.024, 17.909], [0.718, 5.822, 19.897], [2.016, 0.591, 21.85], [8.794, 2.233, 19.418], [3.481, 7.59, 23.249], [3.465, 5.686, 19.216], [8.719, 5.786, 20.012], [-0.468, 0.594, 19.518], [2.012, 4.095, 21.852], [-0.466, 5.841, 23.613], [7.257, 9.125, 18.317], [-0.513, 0.597, 21.654], [3.482, 0.59, 23.247], [6.238, 0.564, 18.252], [0.625, 2.451, 20.098], [7.264, 0.589, 21.86], [7.309, 5.866, 18.691], [2.335, 2.342, 23.663], [2.335, 5.844, 23.668], [0.232, 3.591, 14.507], [6.001, 7.457, 18.236], [7.164, 4.265, 15.891], [2.392, 5.982, 15.939], [5.562, 0.474, 15.923], [6.784, -0.073, 14.112], [2.599, 8.16, 15.138], [3.224, 3.125, 16.018], [3.981, 4.797, 14.696], [8.496, 4.308, 17.864], [0.516, 6.548, 13.057], [1.257, 2.694, 11.036], [6.179, 7.935, 14.703], [0.627, 1.736, 16.12], [5.785, 3.316, 14.2], [8.33, 3.939, 14.098], [0.003, 8.621, 12.3], [3.233, 7.783, 17.812], [0.723, 9.261, 19.98]]}, "run_times": ["melt and quench of 2 cells with the learned potential PET-MAD, 64 runs (163 atoms): 2,127 to 6,183 s each on 4 vCPUs (AMD EPYC, Intel Xeon).", "r²SCAN relaxation in VASP, 128 runs (163 atoms): 764 to 6,133 s each on 16 vCPUs (AMD EPYC, Intel Xeon).", "HSE06 single point in VASP, 4 runs (163 atoms): 1,410 to 1,821 s each on 16 vCPUs (AMD EPYC, Intel Xeon)."]}